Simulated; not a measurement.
{"what": "Modifying a surface, as before an etch: added HCl, on bare wurtzite ZnO(10-10)", "coverage": "2 HCl molecules in the cell, which is 1.5 per nm², or 1/4 for each (1×1) cell of the unreconstructed face", "series": "The coverage changes, through 1, 2, 4, 6, 8 and 12 in the cell.", "method": "Plane-wave PAW DFT in our DFT code, with a smooth cutoff centred on 570 eV, a Γ-centred 2×2 mesh, a dipole correction, and Gaussian smearing of 0.02 eV, extrapolated to zero. Slabs and gases were relaxed in r²SCAN+rVV10. RPBE, rev-vdW-DF2 and HSE06 are single points on the r²SCAN+rVV10 structures and lattice, and of those only rev-vdW-DF2 has dispersion. The cell keeps the untreated lattice, so a modified layer can be strained. Energies have no zero-point, thermal or spin–orbit terms, and none is a barrier. Each slab's energy had a search for lower electronic states, spin-polarised ones included (a lighter one in HSE06). Each gas is the lowest of a few shapes, in each functional's own lowest spin, which needn't be the measured ground state.", "starting_surface": "Zn₆₄O₆₄, over 134.1 Å². The slab was cut from the bulk crystal, with 4 bilayers, of which the lowest 2 are held. Its back is bare and relaxed.", "search": "Basin hopping with short anneals, on the learned potentials PET-MAD-XS and PET-MAD-S (1.6), which have no spin, tried 7,400 structures, with the added atoms on the surface, in its bonds and beneath it. The lowest structures with other added elements were also tried here, first on a learned potential. The surface's own atoms could move, but none was added or lost. A structure didn't count if a molecule had come off (but for a hydride that hydrogen bonds hold), if two like added atoms had bonded, if one lay among the held atoms, or if it stood over 6 Å above the starting top. DFT calculated 16 of them and relaxed 11, with PET-MAD-S choosing the optimiser's steps. The lowest in this cell needn't be the real surface's form, nor one that it can reach.", "known_errors": "This surface's values haven't been checked against measurements. On elemental metals, r²SCAN+rVV10 overbound 14 measured adatoms by a mean 12% of their bonds (0.41 eV), and RPBE erred by 5%. Against nine measured enthalpies of reactions among main-group gases, the bare electronic energies were off by a mean 2% (0.16 eV) in r²SCAN+rVV10, 8% in RPBE, 5% in rev-vdW-DF2 and 2% in HSE06. Against four of tungsten's fluorides, which also lack spin–orbit coupling, r²SCAN+rVV10 overbound by a mean 7% (0.9 eV). Removal energies haven't been checked against measurements, and aren't etch rates. They can jump by several eV between coverages, with how well the hole heals. Of about 1,600 whose remaining atoms another calculation also reached, a fifth were over 10% lower with the rest in its lowest known form. RPBE's removal energies can be far below the others'. In one test each on Si, TiN and HfO₂, relaxing the slabs in RPBE at its own volume raised them by 1, 5 and 19% (up to 0.65 eV), which closed under a fifth of that difference. A second search, twice as hard and from another seed, ended over 0.05 eV a cell above or below the first in 3 of 78 plain overlayers, and in 33 of 76 rebuilt layers. Those 33 differed by a median 3% of the mean reaction energy (0.04 eV), and four by over 10%. On the same structures and one k-point, VASP differed from our DFT code by a mean 0.7% in both 173 reaction energies (0.01 eV) and 100 removal energies (0.03 eV).", "lowest_structure_in_r²SCAN+rVV10": "The added atoms lie on the surface, and break none of its back bonds. Still whole: 0 of the 2 HCl.", "reaction_energies_eV (negative is downhill)": [{"reaction": "HCl(g) → HCl(surface, split or whole)", "mean_from_the_starting_surface": {"r²SCAN+rVV10": -2.34, "RPBE": -1.78, "rev-vdW-DF2": -2.12, "HSE06": -2.18}, "methods_on_its_sign": "they agree", "mean_from_1_to_2_in_the_cell": {"r²SCAN+rVV10": -2.47, "RPBE": -1.94, "rev-vdW-DF2": -2.27, "HSE06": -2.36}}], "taking_off_an_atom": {"about": "The energy to take one atom of the surface into the gas, alone or with ligands from within 5 Å. PET-MAD-S ranked up to 12 unlike atoms that have enough within that reach, mostly with only their own and the nearest others, and DFT relaxed what the easiest of those left behind. That had no further search, so each value is an upper bound on its reaction's energy in this cell. A lone atom was taken from a modified site. Bonds and moves are net changes, since a like atom can drop into the hole. Only these products were tried.", "from_this_surface": [{"leaves_as": "ZnCl₂(g)", "its_unpaired_electrons_in_r²SCAN+rVV10": 0, "energy_eV": {"r²SCAN+rVV10": 3.69, "RPBE": 2.01, "rev-vdW-DF2": 3.13, "HSE06": 2.96}, "methods_on_the_sign": "they agree", "bonds_cut": {"Zn–O": 3, "Zn–Cl": 1}, "net_bonds_gained_by_the_rest": {"Zn–O": 1}, "its_ligands": "It had 1 of its 2 ligands, and took 1 from other atoms.", "atoms_tried": 2, "largest_move_of_the_rest_Å": 0.88}, {"leaves_as": "H₂O(g)", "its_unpaired_electrons_in_r²SCAN+rVV10": 0, "energy_eV": {"r²SCAN+rVV10": 2.15, "RPBE": 1.71, "rev-vdW-DF2": 1.99, "HSE06": 2.07}, "methods_on_the_sign": "they agree", "bonds_cut": {"Zn–O": 3, "O–H": 1}, "net_bonds_gained_by_the_rest": {"Zn–Cl": 3}, "its_ligands": "It had 1 of its 2 ligands, and took 1 from other atoms.", "atoms_tried": 2, "largest_move_of_the_rest_Å": 2.6}]}, "the_modified_layer": {"about": "All in r²SCAN+rVV10, as means over each group. For the surface's own atoms, two numbers are the values before and after the modification. Bonds are judged by distance. A back bond joins two of the starting surface's atoms, other than H and terminal groups, and counts as broken once it's 25% longer or another atom has gone into it. ICOHP (more negative for a stronger covalent bond, and not a bond energy) and the bond order ICOBI come from our DFT code's own, still provisional projection, and compare only between bonds of the same elements. Bader's charges are left out where their basins are in doubt. Löwdin's depend on the projection, and show only trends.", "added_atoms": [{"atoms": "2 Cl, bonded to 1 Zn", "height_over_those_Å": 1.97, "Bader_charge_e": -0.65, "Löwdin_charge_e": -0.6, "Cl–Zn": {"length_Å": 2.185, "ICOHP_eV": -2.5, "ICOBI": 0.37}}, {"atoms": "2 H, bonded to 1 O", "height_over_those_Å": 0.88, "Bader_charge_e": 0.61, "Löwdin_charge_e": 0.39, "H–O": {"length_Å": 0.984, "ICOHP_eV": -9.07, "ICOBI": 0.72}}], "lowest_and_highest_added_atom_over_the_starting_top_Å": [0.85, 2.07], "mean_distance_to_the_nearest_like_added_atom_Å": {"Cl": 5.15, "H": 5.18}, "the_surface's_atoms": [{"atoms": "2 O, bonded to 1 H of the added atoms", "rise_Å": -0.03, "Bader_charge_e": [-1.24, -1.27], "change_of_Löwdin_charge_e": 0.23, "back_bonds_an_atom": {"before": 3.0, "kept": 3.0}, "kept_back_bonds": {"to": "Zn", "length_Å": [1.885, 2.009], "ICOHP_eV": [-2.56, -1.73], "ICOBI": [0.339, 0.207]}}, {"atoms": "2 Zn, bonded to 1 Cl of the added atoms", "rise_Å": 0.45, "Bader_charge_e": [1.24, 1.26], "change_of_Löwdin_charge_e": 0.0, "back_bonds_an_atom": {"before": 3.0, "kept": 3.0}, "kept_back_bonds": {"to": "O", "length_Å": [1.888, 1.984], "ICOHP_eV": [-2.42, -1.82], "ICOBI": [0.328, 0.219]}}], "broken_back_bonds_in_the_cell": 0}, "levels_eV": {"about": "The edges are the highest filled and lowest empty levels on the mesh, from the vacuum over the top face. The whole slab's are often states of its untreated back. They are a thin slab's, which may be surface states, and aren't the bulk's ionisation energy or electron affinity.", "edges": {"r²SCAN+rVV10": {"before": {"whole_slab": [-5.91, -4.65]}, "after": {"whole_slab": [-6.76, -5.45]}}, "HSE06": {"before": {"whole_slab": [-6.7, -4.17]}, "after": {"whole_slab": [-7.61, -5.01]}}}, "rise_of_the_vacuum_level_over_the_held_atoms'_potential": {"r²SCAN+rVV10": 0.82, "RPBE": 0.84, "rev-vdW-DF2": 0.77, "HSE06": 0.89}}, "other_structures": {"others_that_r²SCAN+rVV10_relaxed_to_within_0.01_to_0.2_eV_a_cell": 5, "some_with_other_sites_or_bonds (which needn't be the next lowest)": [{"r²SCAN+rVV10_energy_above_this_one_eV_a_cell": 0.01, "added_atoms": "2 Cl bonded to 2 Zn; 2 H bonded to 1 O. Broken bonds of the surface's own: 0."}, {"r²SCAN+rVV10_energy_above_this_one_eV_a_cell": 0.6, "added_atoms": "2 Cl bonded to 1 Zn; 2 H bonded to 1 O. Broken bonds of the surface's own: 2. New ones: 2."}]}, "structure": {"about": "Relaxed in r²SCAN+rVV10, in Cartesian Å, and without its 64 deepest atoms.", "cell": [[12.903, 0.0, 0.0], [0.0, 10.392, 0.0], [0.0, 0.0, 29.0]], "added": ["Cl 1.61 1.58 13.39", "Cl 1.61 6.73 13.39", "H 1.61 10.13 12.19", "H 1.61 4.92 12.17"], "others": ["Zn 1.61 7.70 11.43", "Zn 1.61 2.51 11.41", "O 4.82 9.74 11.31", "O 11.31 9.74 11.31", "O 4.82 4.54 11.30", "O 11.31 4.54 11.30", "O 1.61 9.70 11.30", "O 8.07 4.54 11.30", "O 8.06 9.74 11.30", "O 1.61 4.50 11.28", "Zn 11.32 7.91 11.01", "Zn 4.81 7.91 11.01", "Zn 4.81 2.72 11.01", "Zn 11.32 2.72 11.01", "Zn 8.07 7.92 10.99", "Zn 8.07 2.72 10.99", "Zn 9.68 10.35 10.51", "Zn 6.45 5.15 10.51", "Zn 6.45 10.35 10.51", "Zn 9.68 5.15 10.51", "Zn 3.29 10.39 10.41", "Zn 12.84 10.39 10.41", "Zn 12.84 5.20 10.41", "Zn 3.29 5.20 10.41", "O 6.44 7.12 10.37", "O 9.69 7.12 10.37", "O 9.69 1.92 10.37", "O 6.44 1.92 10.37", "O 0.05 7.15 10.35", "O 3.18 7.15 10.35", "O 3.18 1.95 10.35", "O 0.04 1.95 10.35", "O 9.68 9.73 8.55", "O 6.45 9.73 8.55", "O 6.45 4.53 8.55", "O 9.68 4.53 8.55", "O 0.01 9.74 8.54", "O 3.21 9.74 8.54", "O 3.21 4.55 8.53", "O 0.01 4.55 8.53", "Zn 0.03 7.78 8.47", "Zn 3.20 7.78 8.47", "Zn 3.20 2.58 8.47", "Zn 0.02 2.58 8.47", "Zn 6.44 7.77 8.46", "Zn 9.69 7.77 8.46", "Zn 6.44 2.57 8.46", "Zn 9.69 2.57 8.46", "Zn 8.06 10.35 7.65", "Zn 8.06 5.15 7.65", "Zn 11.28 10.36 7.63", "Zn 4.84 10.36 7.63", "Zn 4.85 5.16 7.63", "Zn 11.28 5.16 7.63", "Zn 1.61 10.37 7.62", "Zn 1.61 5.18 7.62", "O 8.07 7.13 7.57", "O 8.07 1.93 7.57", "O 11.31 7.14 7.57", "O 4.82 7.14 7.57", "O 4.83 1.94 7.57", "O 11.30 1.94 7.57", "O 1.61 7.14 7.55", "O 1.61 1.94 7.55"]}, "beyond_DFT": {"method": "The RPA is exact exchange and the random-phase approximation's correlation on PBEsol's orbitals, in our DFT code, as single points without spin on the r²SCAN+rVV10 structures, and rSE adds renormalised single excitations. The slabs have one shifted k-point, or 2×2 where that needed a large correction, and 10 Å or more of vacuum, and the response a cutoff of 200 eV, with our DFT code's own corrections for the mesh and that cutoff. A 2×2 mesh moved three such energies by at most 2%, and six with large corrections by 1 to 22% (about 0.02 eV at most). 400 eV moved three on Si(100) by about 1%. These values haven't been checked against measurements.", "k_mesh": "1×1", "reaction": "HCl(g) → HCl(surface, split or whole)", "mean_from_the_starting_surface_eV": {"RPA": -2.19, "RPA+rSE": -2.1}}, "run_times": ["r²SCAN+rVV10 relaxation of the starting surface in our DFT code, with other functionals' single points (128 atoms): 846 s on 16 vCPUs (AMD EPYC).", "r²SCAN+rVV10 relaxations of a gas in our DFT code, with other functionals' single points, 3 runs (2 to 3 atoms): 291 to 800 s each on 8 vCPUs (AMD EPYC).", "relaxations with the treatment undone, on the learned potential PET-MAD-S (1.6): 23 s on 16 vCPUs (AMD EPYC).", "HSE06 single points in our DFT code, from r²SCAN+rVV10's states, 2 runs (128 to 132 atoms): 46 to 97 s each on one H200.", "basin hopping on the learned potentials PET-MAD-XS and PET-MAD-S (1.6), 2 runs (132 atoms): 1,515 to 1,848 s each on 16 vCPUs (AMD EPYC, Intel Xeon).", "r²SCAN+rVV10 relaxations of a coverage's candidates in our DFT code, with other functionals' single points (132 atoms): 5,651 s on 16 vCPUs (Intel Xeon).", "relaxations with a learned potential, and not DFT (132 atoms): 1 s on one shared H100.", "r²SCAN+rVV10 relaxations of the surfaces that products leave behind, in our DFT code, with other functionals' single points (129 atoms): 2,082 s on 16 vCPUs (AMD EPYC).", "the RPA on PBEsol's orbitals, in our DFT code, 2 runs (128 to 132 atoms): 57 s each on one H200.", "the RPA on PBEsol's orbitals, in our DFT code (2 atoms): 12 s on one H100."]}